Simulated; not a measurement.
{"formula": "Ti2TaW2Mo4", "space_group": "C2/m", "property": "Bader charges", "method": {"name": "r²SCAN, with Bader's analysis of the density", "program": "our DFT code", "known_error": "In our tests on over 100 crystals, our DFT code's and VASP's mean charges of an element differed by 0.01 e in the median, and by about 0.3 e at most, in perchlorates, where our DFT code's match a calculation with all the electrons."}, "notes": ["Sites are numbered by element in the order of the structure's list, and are given only where an element's atoms differ by 0.05 e or more.", "A Bader charge is not an oxidation state: in a salt it's usually smaller, and in an alloy it also counts how the atoms share the space.", "Our own script averages the atoms' charges, and gives any maximum of the density on a bond between two like atoms of a non-metal or metalloid to those atoms.", "Electrons between the atoms, as in an electride, count as an atom's unless the density has a maximum there.", "The values leave out spin–orbit coupling."], "structure": {"cell": {"a": 13.476, "b": 3.162, "c": 7.105, "beta": 108.34}, "sites": [["Ti", "4i", 0.1082, 0, 0.6633], ["Ta", "2a", 0, 0, 0], ["W", "4i", 0.3277, 0, 0.9949], ["Mo", "4i", 0.2193, 0, 0.3348], ["Mo", "4i", 0.4411, 0, 0.6671]], "relaxed_in": "r²SCAN", "starting_structure": "a calculated one from the Alexandria database"}, "values": {"mean_charges_e": {"Ti": 1.18, "Ta": 0.57, "W": -0.59, "Mo": -0.44}, "charges_of_unlike_sites_e": {"Mo1": -0.22, "Mo2": -0.65}, "mean_basin_volumes_Å3": {"Ti": 10.3, "Ta": 15.1, "W": 18.7, "Mo": 17.7}}, "ground_state": {"method": "r²SCAN", "program": "our DFT code", "energy_above_hull_meV_per_atom": 32, "magnetic_order": "none"}, "run_times": {"this_property": ["Our DFT code, r²SCAN single point with Bader charges (9 atoms, 648 k-points): 22 s on 16 vCPUs (AMD EPYC)."]}}